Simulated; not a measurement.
{"formula": "Ca7As3N2", "space_group": "Cmmm", "property": "plasma frequency and Fermi velocity", "method": {"name": "r²SCAN+rVV10", "program": "The DFT code and BoltzTraP2 26.3.1", "known_error": "In our tests on 28 metals, its plasma frequencies missed the measured ones by 13% in the median and were mostly too high, most of all in the magnets Fe and FeSn, at 1.7 and 2.6 times the measured."}, "notes": ["BoltzTraP2 interpolated the bands from 930 irreducible k-points. The sums over the Fermi surface are at 300 K, without spin–orbit coupling. The plasma frequency is Drude's, unscreened. All electrons are taken to have one mean free path λ, which isn't calculated. Correlations that make electrons heavier are left out."], "structure": {"cell": {"a": 4.744, "b": 24.042, "c": 4.594}, "sites": [["Ca", "2a", 0, 0, 0], ["Ca", "4i", 0, 0.1981, 0], ["Ca", "4i", 0, 0.401, 0], ["Ca", "4j", 0, 0.0987, 0.5], ["As", "2c", 0.5, 0, 0.5], ["As", "4j", 0, 0.3147, 0.5], ["N", "4i", 0, 0.0995, 0]], "relaxed_in": "r²SCAN+rVV10", "starting_structure": "a calculated one from the Alexandria database"}, "values": {"plasma_frequency_eV": 1.95, "rms_fermi_velocity_1e5_m_per_s": 2.86, "resistivity_times_mean_free_path_1e-16_ohm_m2": 40.7, "lowest_plasma_frequency_eV": 1.57, "highest_plasma_frequency_eV": 2.3, "resistivity_times_mean_free_path_along_best_axis_1e-16_ohm_m2": 29.4, "resistivity_times_mean_free_path_along_worst_axis_1e-16_ohm_m2": 78.2}, "ground_state": {"method": "r²SCAN+rVV10", "program": "dft", "energy_above_hull_meV_per_atom": 110, "magnetic_order": "none"}, "notes_on_the_results": {"notes": ["The plasma frequency is 2.30 eV along b, 1.92 along a and 1.57 along c, with a root mean square of 1.95. On their own k-mesh, these sums have 0.39 states per eV and atom at the Fermi level.", "The resistivity times λ is 29.4 × 10⁻¹⁶ Ω m² along b, 37.2 along a and 78.2 along c, with a harmonic mean of 40.7."]}, "run_times": {"this_property": ["r²SCAN+rVV10 single point with band energies, 7 runs (12 atoms, 243 k-points): from 10 s (bands at 152 k-points) to 49 s (bands at 320 k-points) on 16 vCPUs, summing to 3.0 min.", "BoltzTraP2, band interpolation and Boltzmann transport, 4 runs (12 atoms, 5 bands): from 4 s (68 irreducible k-points) to 10 s (930 irreducible k-points) on 4 vCPUs (AMD EPYC), summing to 24 s.", "Together these used 49 vCPU-minutes."]}}